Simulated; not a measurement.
{"formula": "NiAl", "space_group": "R-3", "property": "plasma frequency and Fermi velocity", "method": {"name": "r²SCAN", "program": "The DFT code and BoltzTraP2 26.3.1", "known_error": "In our tests on 28 metals, its plasma frequencies missed the measured ones by 13% in the median and were mostly too high, most of all in the magnets Fe and FeSn, at 1.7 and 2.6 times the measured."}, "notes": ["BoltzTraP2 interpolated the bands from 2594 irreducible k-points. The sums over the Fermi surface are at 300 K, without spin–orbit coupling. The plasma frequency is Drude's, unscreened. All electrons are taken to have one mean free path λ, which isn't calculated. Correlations that make electrons heavier are left out."], "values": {"plasma_frequency_eV": 2.54, "rms_fermi_velocity_1e5_m_per_s": 3.28, "resistivity_times_mean_free_path_1e-16_ohm_m2": 27.2, "lowest_plasma_frequency_eV": 2.21, "highest_plasma_frequency_eV": 3.09, "resistivity_times_mean_free_path_along_best_axis_1e-16_ohm_m2": 18.6, "resistivity_times_mean_free_path_along_worst_axis_1e-16_ohm_m2": 35.3}, "structure": {"cell": {"a": 14.711, "c": 4.961}, "sites": [["Ni", "3a", 0, 0, 0], ["Ni", "18f", 0.0152, 0.4305, 0.3256], ["Ni", "18f", 0.0663, 0.8871, 0.3389], ["Al", "3b", 0, 0, 0.5], ["Al", "18f", 0.0141, 0.43, 0.8284], ["Al", "18f", 0.0686, 0.8893, 0.8346]], "relaxed_in": "r²SCAN", "starting_structure": "a guess, made by putting other elements into another crystal's structure, and relaxing or resizing it with learned potentials"}, "ground_state": {"method": "r²SCAN", "program": "dft", "energy_above_hull_meV_per_atom": 42, "magnetic_order": "none"}, "notes_on_the_results": {"notes": ["The plasma frequency is 2.21 eV in the ab plane and 3.09 along c, with a root mean square of 2.54. On their own k-mesh, these sums have 0.27 states per eV and atom at the Fermi level.", "The resistivity times λ is 35.3 × 10⁻¹⁶ Ω m² in the ab plane and 18.6 along c, with a harmonic mean of 27.2.", "The remaining notes are on the crystal's structure and ground state.", "The crystal lies 42 meV per atom above another structure of this formula, a measured one (COD 9008802) in space group Pm-3m."]}, "run_times": {"this_property": ["r²SCAN single point with band energies, 14 runs (26 atoms, 200 k-points): from 17 s (bands at 46 k-points) to 96 s (bands at 519 k-points) on 16 vCPUs, summing to 14 min.", "BoltzTraP2, band interpolation and Boltzmann transport, 5 runs (26 atoms, 7 bands): from 3 s (154 irreducible k-points) to 44 s (2,594 irreducible k-points) on 4 vCPUs (AMD EPYC), summing to 63 s.", "Together these used 3.7 vCPU-hours."]}}